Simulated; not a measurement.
{"subject": "A step of wet etching: the Ge–S bond of Ge(OH)₃–SGeH₃, attacked in water by HCl, with 3 further water molecules", "context": "The cluster is a free molecule that stands for one site of sulfur-passivated germanium, with no lattice to hold it. The etchant is met in hydrochloric acid and the SC-2 clean. Clusters and etchants are crossed systematically, so this needn't be a workable etch, and one step's rate isn't a film's etch rate.", "cluster_smiles": "[OH][Ge:1]([OH])([OH])[S:2][GeH3]", "etchant_smiles": "[ClH:3]", "numbered_atoms": "1 is the centre, 2 leaves it, and 3 or an atom like it attacks. Protons on N, O, S and halogens are free to move, so the names are of the starting forms.", "total_charge": 0, "method": {"search": "A learned potential (OrbMol-v2), with a correction for the solvent that we fitted to DFT, searched at random for the complexes, intermediates and saddles, with protons passing directly or by way of the other molecules. It kept only paths on which the named etchant breaks the named bond, though a water may bind the centre too, and which leave the cluster's other bonds whole. So an attack by another of the molecules, on another bond or on a capping group may be faster. Most of that search ran on a quicker network that we taught to copy the potential, which then refined the lowest. All structures are closed shells, so no path by way of radicals, or of the solid's own electrons and holes, was searched.", "structures_and_vibrations": "B3LYP-D4 in PySCF, in a C-PCM continuum of water with SMD's radii (but at least 2 Å for metals), then converged the lowest candidates, followed each saddle downhill to both its ends by relaxations in short steps, and gave the vibrations, by differences of its forces. Its basis is def2-SVP on H to F, and def2-TZVP on heavier atoms without the main groups' f functions, with diffuse functions on N, chalcogens and halogens. Every structure, vibration and energy here is from DFT or beyond. ", "energies": "Final energies are single points by PySCF, in the def2-TZVPD basis with density fitting, in SMD's continuum of water at 25 °C, with SMD18's radii for Br and I and at least 2 Å for each metal. Elements past Kr have def2's scalar-relativistic core potentials, and there is no other relativity, no spin–orbit coupling and no counterpoise correction. The second continuum is C-PCM, with 1.2 times the van der Waals radii (1.32 Å for H, and at least 2.4 Å for metals) and no surface tensions. The values in a vacuum are on the same structures. There most ions with two or more negative charges don't bind their last electrons, which only the basis holds in. CCSD(T) is a composite estimate of its basis limit in a vacuum, with ωB97M-V's solvation energy added: Hartree–Fock in quadruple zeta, MP2's correlation extrapolated from triple and quadruple zeta (both by PySCF), and Psi4's DLPNO-CCSD(T) less its local MP2 in triple zeta, with its normal cut-offs, but for a tight one on pairs and looser ones on triples. The bases are jun-cc-pV(n+d)Z for H, B to F and Al to Cl, cc-pwCVnZ for the d block, and aug-cc-pwCVnZ less its highest diffuse shell for the heavier p block, with core potentials from Cu on. The d block's outer cores and the heavier p block's d shells are correlated, and other cores are frozen. On 14 small reactions of ours, the local approximation was 0.014 eV (0.6% of their mean size) from canonical CCSD(T) on average, and at most 0.04 eV (3%), and bound every complex a little too weakly.", "charges_and_bond_orders": "Charges, Wiberg's bond orders (both in intrinsic atomic orbitals) and frontier levels are ωB97M-V's in SMD. Atoms are numbered by their lines in that point's own structure, and angles are in degrees.", "free_energies": "A free energy adds to each method's energy the zero-point and thermal terms of a rigid rotor and harmonic oscillator, with Grimme's free-rotor entropy for soft modes, at 1 mol/L. Each state is the lowest arrangement that was found for it, with no symmetry number or entropy of conformers, so values are for one bond. Changes of conformer and of hydrogen bonds, the moves of protons away from an intermediate's centre or within the reactants' and products' complexes, and a metal's uptake of water are all taken to be fast.", "barriers_and_rates": "The barrier is the largest rise in free energy along the path, from the separate reactants, their complex, or any intermediate that is reached before that rise's top. B3LYP-D4, with estimated thermal terms, judges which minima off the path are so reached. But where such a minimum seemed deep enough to raise the barrier, and its way in lay within about 30 kJ/mol of that top, ωB97M-V at 25 °C settles it for all methods. Every method's barrier is along the path that is lowest by ωB97M-V, which needn't be its own lowest. Rates are Eyring's, with no tunnelling or recrossing. The continuum is that of pure water at 25 °C at every temperature, which is a rough stand-in for a hot or concentrated bath, and its own entropy is counted in the energy. Bringing molecules together costs a gas's entropy here, so a barrier from the separate reactants probably grows too fast with temperature, by roughly 15 kJ/mol in 100 K, and these rates give no reliable activation energy."}, "known_errors": "These calculations missed their check against measurements, in every method. On 31 measured rates of molecules in water, ωB97M-V's barriers are 13 kJ/mol (17%) off on average, which is over a hundredfold in rate. It orders 49 of 53 clearly different pairs of molecules' rates rightly, but its differences are about as far off as the measured ones are large. Against 19 etch rates of Si, Ge and their compounds, each taken as one site's barrier, it's 27 kJ/mol (30%) off, and orders only 16 of 21 clear pairs rightly, so it doesn't predict selectivities. Its 22 activation energies are 30 kJ/mol (51%) too low on average. No molecule tested an oxidation, fluoride's attack on Si, or any bond of Si or Ge but Si–O, and nothing tested HfO₂, ZrO₂, a low-k film or any III–V compound but AlN. In our own tests, three new searches in place of the one, with an earlier and less thorough way of following them up, moved 102 barriers by 4 kJ/mol (6%) on average, 13 of them by over 10, and by at most 26. Converging and vibrating the structures again in a triple-zeta basis on every atom moved 21 smaller cases' barriers by 1.2 kJ/mol (1.4%) on average, and by at most 4. The forces leave out the grid's response. Adding it, on a finer grid, moved 34 structures' free energies by 0.3 kJ/mol on average (0.4% of a typical barrier), and by at most 3.", "separate_reactants": {"about": "The zero of every level is the cluster alone at 1 mol/L, and the etchant together with its waters at 1 mol/L, each in the continuum. That leaves out the coming together of Cl⁻ and H₃O⁺ from a dilute bath, whose free energy is +22 kJ/mol by ωB97M-V at 1 mol/L, from three waters round each.", "cluster": {"centre": "Ge2", "centre's_charge": 1.52, "centre's_neighbours": [{"atoms": "Ge2–S5", "group": "S(Ge), which leaves", "length_ang": 2.2, "bond_order": 0.97, "charge": -0.47, "hydrogen_bonds_accepted": 0}, {"atoms": "Ge2–O1", "group": "OH", "length_ang": 1.785, "bond_order": 0.76, "charge": -0.87, "hydrogen_bonds_accepted": 0, "angle_from_the_leaving_atom": 116}, {"atoms": "Ge2–O3", "group": "OH", "length_ang": 1.785, "bond_order": 0.76, "charge": -0.87, "hydrogen_bonds_accepted": 0, "angle_from_the_leaving_atom": 117}, {"atoms": "Ge2–O4", "group": "OH", "length_ang": 1.79, "bond_order": 0.77, "charge": -0.87, "hydrogen_bonds_accepted": 0, "angle_from_the_leaving_atom": 103}], "highest_filled_eV": -9.666, "lowest_empty_eV": 0.459}, "etchant_with_its_waters": {"molecules": "Cl⁻ + H₃O⁺ + 2 H₂O", "highest_filled_eV": -9.665}}, "mechanism": "associative: the centre takes a new group, and the bond breaks afterwards", "lowest_path_found": [{"point": "the reactants' complex", "molecules": "Ge₂H₆SO₃ + Cl⁻ + H₃O⁺ + 2 H₂O", "free_energy_at_25_C_kJ_per_mol": {"ωB97M-V": 12.0, "PBE0-D3(BJ)": 6.8, "r²SCAN-D4": 7.8, "LC-ωPBE-D3(BJ)": 13.8, "ωB97M-V in C-PCM": 14.7}, "energy_without_thermal_terms_by_ωB97M-V_kJ_per_mol": -51.1, "centre": "Ge2", "centre's_charge": 1.51, "centre's_neighbours": [{"atoms": "Ge2–S5", "group": "S(Ge), which leaves", "length_ang": 2.193, "bond_order": 1.01, "charge": -0.44, "hydrogen_bonds_accepted": 0}, {"atoms": "Ge2–O1", "group": "OH", "length_ang": 1.794, "bond_order": 0.73, "charge": -0.83, "hydrogen_bonds_accepted": 1, "angle_from_the_leaving_atom": 116}, {"atoms": "Ge2–O3", "group": "OH", "length_ang": 1.805, "bond_order": 0.7, "charge": -0.82, "hydrogen_bonds_accepted": 1, "angle_from_the_leaving_atom": 114}, {"atoms": "Ge2–O4", "group": "OH", "length_ang": 1.771, "bond_order": 0.81, "charge": -0.87, "hydrogen_bonds_accepted": 0, "angle_from_the_leaving_atom": 106}]}, {"point": "saddle 1", "what": "Between the two ends of its descents, Ge2–Cl7 forms and H21 moves from O9 to S5.", "unstable_mode_per_cm": "174i", "that_mode_mostly_changes": ["O9–H21"], "free_energy_at_25_C_kJ_per_mol": {"ωB97M-V": 74.5, "PBE0-D3(BJ)": 71.5, "r²SCAN-D4": 66.7, "LC-ωPBE-D3(BJ)": 74.6, "ωB97M-V in C-PCM": 64.2}, "energy_without_thermal_terms_by_ωB97M-V_kJ_per_mol": 22.1, "centre": "Ge2", "centre's_charge": 1.47, "centre's_neighbours": [{"atoms": "Ge2–S5", "group": "SH(Ge), which leaves", "length_ang": 2.434, "bond_order": 0.57, "charge": -0.26, "hydrogen_bonds_accepted": 0}, {"atoms": "Ge2–O1", "group": "OH", "length_ang": 1.808, "bond_order": 0.72, "charge": -0.83, "hydrogen_bonds_accepted": 1, "angle_from_the_leaving_atom": 87}, {"atoms": "Ge2–O3", "group": "OH", "length_ang": 1.807, "bond_order": 0.71, "charge": -0.83, "hydrogen_bonds_accepted": 1, "angle_from_the_leaving_atom": 91}, {"atoms": "Ge2–O4", "group": "OH", "length_ang": 1.798, "bond_order": 0.75, "charge": -0.86, "hydrogen_bonds_accepted": 0, "angle_from_the_leaving_atom": 86}, {"atoms": "Ge2–Cl7", "group": "Cl", "length_ang": 2.358, "bond_order": 0.6, "charge": -0.51, "hydrogen_bonds_accepted": 0, "angle_from_the_leaving_atom": 177}], "other_changing_bonds": [{"atoms": "S5–H21", "length_ang": 1.458, "bond_order": 0.74}, {"atoms": "O9–H21", "length_ang": 1.516, "bond_order": 0.2}]}, {"point": "intermediate 1", "what": "an adduct", "molecules": "Ge₂H₇SO₃Cl + 3 H₂O", "free_energy_at_25_C_kJ_per_mol": {"ωB97M-V": 70.7, "PBE0-D3(BJ)": 71.7, "r²SCAN-D4": 68.3, "LC-ωPBE-D3(BJ)": 72.0, "ωB97M-V in C-PCM": 61.2}, "energy_without_thermal_terms_by_ωB97M-V_kJ_per_mol": 19.0, "centre": "Ge2", "centre's_charge": 1.48, "centre's_neighbours": [{"atoms": "Ge2–S5", "group": "SH(Ge), which leaves", "length_ang": 2.471, "bond_order": 0.53, "charge": -0.22, "hydrogen_bonds_accepted": 0}, {"atoms": "Ge2–O1", "group": "OH", "length_ang": 1.805, "bond_order": 0.72, "charge": -0.83, "hydrogen_bonds_accepted": 1, "angle_from_the_leaving_atom": 86}, {"atoms": "Ge2–O3", "group": "OH", "length_ang": 1.804, "bond_order": 0.71, "charge": -0.82, "hydrogen_bonds_accepted": 1, "angle_from_the_leaving_atom": 90}, {"atoms": "Ge2–O4", "group": "OH", "length_ang": 1.796, "bond_order": 0.75, "charge": -0.86, "hydrogen_bonds_accepted": 0, "angle_from_the_leaving_atom": 85}, {"atoms": "Ge2–Cl7", "group": "Cl", "length_ang": 2.33, "bond_order": 0.63, "charge": -0.49, "hydrogen_bonds_accepted": 0, "angle_from_the_leaving_atom": 177}]}, {"point": "saddle 2", "what": "Between the two ends of its descents, Ge2–S5 breaks.", "unstable_mode_per_cm": "63i", "that_mode_mostly_changes": ["Ge2–S5"], "free_energy_at_25_C_kJ_per_mol": {"ωB97M-V": 66.5, "PBE0-D3(BJ)": 73.4, "r²SCAN-D4": 72.2, "LC-ωPBE-D3(BJ)": 70.0, "ωB97M-V in C-PCM": 61.7}, "energy_without_thermal_terms_by_ωB97M-V_kJ_per_mol": 16.9, "note": "By ωB97M-V, with the thermal terms, it lies under a neighbouring minimum, and so is no barrier from that side.", "centre": "Ge2", "centre's_charge": 1.54, "centre's_neighbours": [{"atoms": "Ge2–S5", "group": "SH(Ge), which leaves", "length_ang": 2.823, "bond_order": 0.27, "charge": -0.28, "hydrogen_bonds_accepted": 0}, {"atoms": "Ge2–O1", "group": "OH", "length_ang": 1.791, "bond_order": 0.74, "charge": -0.83, "hydrogen_bonds_accepted": 1, "angle_from_the_leaving_atom": 78}, {"atoms": "Ge2–O3", "group": "OH", "length_ang": 1.783, "bond_order": 0.77, "charge": -0.85, "hydrogen_bonds_accepted": 0, "angle_from_the_leaving_atom": 78}, {"atoms": "Ge2–O4", "group": "OH", "length_ang": 1.787, "bond_order": 0.75, "charge": -0.81, "hydrogen_bonds_accepted": 1, "angle_from_the_leaving_atom": 88}, {"atoms": "Ge2–Cl7", "group": "Cl", "length_ang": 2.224, "bond_order": 0.76, "charge": -0.41, "hydrogen_bonds_accepted": 0, "angle_from_the_leaving_atom": 176}]}, {"point": "the products' complex", "molecules": "GeH₃O₃Cl + GeH₄S + 3 H₂O", "free_energy_at_25_C_kJ_per_mol": {"ωB97M-V": 28.3, "PBE0-D3(BJ)": 31.7, "r²SCAN-D4": 33.0, "LC-ωPBE-D3(BJ)": 28.2, "ωB97M-V in C-PCM": 24.1}, "energy_without_thermal_terms_by_ωB97M-V_kJ_per_mol": -17.7, "centre": "Ge2", "centre's_charge": 1.62, "centre's_neighbours": [{"atoms": "Ge2–S5", "group": "SH(Ge), which leaves", "length_ang": 4.48, "bond_order": 0, "charge": -0.37, "hydrogen_bonds_accepted": 1}, {"atoms": "Ge2–O1", "group": "OH", "length_ang": 1.769, "bond_order": 0.79, "charge": -0.86, "hydrogen_bonds_accepted": 0}, {"atoms": "Ge2–O3", "group": "OH", "length_ang": 1.764, "bond_order": 0.79, "charge": -0.87, "hydrogen_bonds_accepted": 1}, {"atoms": "Ge2–O4", "group": "OH", "length_ang": 1.756, "bond_order": 0.82, "charge": -0.88, "hydrogen_bonds_accepted": 0}, {"atoms": "Ge2–Cl7", "group": "Cl", "length_ang": 2.185, "bond_order": 0.81, "charge": -0.37, "hydrogen_bonds_accepted": 0}]}], "barrier": {"at_25_C_kJ_per_mol": {"ωB97M-V": 74.5, "PBE0-D3(BJ)": 73.4, "r²SCAN-D4": 72.2, "LC-ωPBE-D3(BJ)": 74.6, "ωB97M-V in C-PCM": 64.2}, "range_over_the_methods_kJ_per_mol": 10.4, "that_range_as_percent_of_ωB97M-V's_barrier": 14, "by_ωB97M-V_it_runs": "from the separate reactants to saddle 1", "its_parts_by_ωB97M-V_kJ_per_mol": {"energy_in_a_vacuum": -79.9, "the_continuum": 101.9, "zero_point_energy": -0.2, "thermal_enthalpy": 1.9, "minus_T_times_entropy": 50.8}, "the_same_rise_by_the_structures'_B3LYP-D4_kJ_per_mol": 74.8}, "rates": [{"celsius": 25, "barrier_by_ωB97M-V_kJ_per_mol": 74.5, "log10_of_the_rate_per_second_with_1_mol_per_L_of_etchant_with_its_parts_together": {"ωB97M-V": -0.3, "PBE0-D3(BJ)": -0.1, "r²SCAN-D4": 0.2, "LC-ωPBE-D3(BJ)": -0.3, "ωB97M-V in C-PCM": 1.5}}, {"celsius": 80, "barrier_by_ωB97M-V_kJ_per_mol": 84.4, "log10_of_the_rate_per_second_with_1_mol_per_L_of_etchant_with_its_parts_together": {"ωB97M-V": 0.4, "PBE0-D3(BJ)": 0.7, "r²SCAN-D4": 0.9, "LC-ωPBE-D3(BJ)": 0.4, "ωB97M-V in C-PCM": 1.9}}], "another_path": {"mechanism": "direct: no adduct of the new group was found to lie on the path", "points": ["the reactants' complex", {"point": "saddle 3", "what": "Between the two ends of its descents, Ge2–Cl7 forms, Ge2–S5 breaks and H21 moves from O9 to S5.", "unstable_mode_per_cm": "430i", "that_mode_mostly_changes": ["O9–H21", "S5–H21"], "free_energy_at_25_C_kJ_per_mol": {"ωB97M-V": 79.3, "PBE0-D3(BJ)": 75.7, "r²SCAN-D4": 69.6, "LC-ωPBE-D3(BJ)": 80.0, "ωB97M-V in C-PCM": 69.1}, "energy_without_thermal_terms_by_ωB97M-V_kJ_per_mol": 31.3, "centre": "Ge2", "centre's_charge": 1.47, "centre's_neighbours": [{"atoms": "Ge2–S5", "group": "SH(Ge), which leaves", "length_ang": 2.468, "bond_order": 0.55, "charge": -0.32, "hydrogen_bonds_accepted": 0}, {"atoms": "Ge2–O1", "group": "OH", "length_ang": 1.786, "bond_order": 0.77, "charge": -0.88, "hydrogen_bonds_accepted": 0, "angle_from_the_leaving_atom": 93}, {"atoms": "Ge2–O3", "group": "OH", "length_ang": 1.814, "bond_order": 0.7, "charge": -0.83, "hydrogen_bonds_accepted": 1, "angle_from_the_leaving_atom": 89}, {"atoms": "Ge2–O4", "group": "OH", "length_ang": 1.803, "bond_order": 0.74, "charge": -0.87, "hydrogen_bonds_accepted": 0, "angle_from_the_leaving_atom": 85}, {"atoms": "Ge2–Cl7", "group": "Cl", "length_ang": 2.359, "bond_order": 0.59, "charge": -0.52, "hydrogen_bonds_accepted": 0, "angle_from_the_leaving_atom": 175}], "other_changing_bonds": [{"atoms": "S5–H21", "length_ang": 1.501, "bond_order": 0.68}, {"atoms": "O9–H21", "length_ang": 1.419, "bond_order": 0.26}]}, "the products' complex"], "barrier_at_25_C_kJ_per_mol": {"ωB97M-V": 79.3, "PBE0-D3(BJ)": 75.7, "r²SCAN-D4": 69.6, "LC-ωPBE-D3(BJ)": 80.0, "ωB97M-V in C-PCM": 69.1}}, "net_reaction": {"about": "That bond's reaction with the neutral reagent, between separate molecules in the continuum with no explicit water, each at 1 mol/L but for water, which is pure. Against eight measured equilibria, ωB97M-V's net reactions are 28 kJ/mol (109%) too favourable for the four in which HF replaces a borate's OH, and 6 (47%) off on average for the rest.", "smiles": "Cl + [OH][Ge]([OH])([OH])[S][GeH3] >> [OH][Ge]([OH])([OH])[Cl] + [SH][GeH3]", "free_energy_at_25_C_kJ_per_mol": {"ωB97M-V": -24.4, "PBE0-D3(BJ)": -22.6, "r²SCAN-D4": -24.9, "LC-ωPBE-D3(BJ)": -20.9, "CCSD(T)": -21.6, "ωB97M-V in C-PCM": -23.6}, "energy_without_thermal_terms_by_ωB97M-V_kJ_per_mol": -14.5}, "other_saddles_or_held_points": {"about": "These are the structures' own B3LYP-D4 energies, with no thermal terms, above the reactants' complex. None is on the paths above.", "list": [{"between": ["the reactants' complex", "an adduct"], "is_a_saddle": true, "energy_kJ_per_mol": 27.9, "changing_bonds_ang": ["Ge–Cl 2.85"]}, {"between": ["the products' complex", "an adduct"], "is_a_saddle": true, "energy_kJ_per_mol": 82.7, "changing_bonds_ang": ["Ge–S 3.10"]}, {"between": ["intermediate 1", "an adduct"], "is_a_saddle": true, "energy_kJ_per_mol": 92.0, "changing_bonds_ang": ["S–H 1.53", "O–H 1.37"]}]}, "starts_in_the_search": 9474, "series": ["Ge(OH)₃ bound to a bridge or a halogen, in which what changes is the group that leaves", "Ge(OH)₃–SGeH₃ with each etchant"], "structures_ang": {"the separate cluster": ["O -0.268 1.751 0.794", "Ge 0.867 0.628 -0.005", "O 1.536 -0.147 1.457", "O 2.142 1.496 -0.912", "S -0.013 -0.709 -1.515", "Ge -1.829 -1.496 -0.367", "H -0.791 2.261 0.155", "H 2.178 -0.843 1.243", "H 2.699 2.042 -0.332", "H -1.344 -2.040 0.982", "H -2.348 -2.597 -1.298", "H -2.829 -0.345 -0.203"], "the reactants' complex": ["O 1.219 0.943 -1.000", "Ge 0.418 1.161 0.591", "O 0.516 -0.558 1.132", "O -1.261 1.701 0.421", "S 1.372 2.581 1.963", "Ge 3.412 1.577 2.253", "Cl -3.031 0.653 -1.925", "O -0.303 -0.780 -2.548", "O -0.588 -2.268 -0.516", "O -3.096 -1.902 -0.144", "H 1.421 1.787 -1.436", "H 0.221 -0.685 2.049", "H -1.752 1.309 -0.347", "H 4.183 2.646 3.035", "H 4.008 1.305 0.867", "H 3.200 0.292 3.062", "H -1.174 -0.315 -2.515", "H 0.319 -0.133 -2.137", "H -0.447 -1.737 -1.405", "H -1.600 -2.208 -0.336", "H -0.149 -1.683 0.182", "H -3.216 -1.102 -0.716", "H -3.671 -2.584 -0.528"], "saddle 1": ["O 1.839 -0.867 1.078", "Ge 0.347 -0.052 1.694", "O -1.260 -0.502 1.001", "O 0.469 1.311 2.861", "S 0.676 1.613 -0.050", "Ge -1.409 2.567 -0.242", "Cl 0.120 -1.631 3.431", "O -1.801 -1.367 -1.571", "O 0.470 -0.151 -2.435", "O 2.413 -1.795 -1.475", "H 2.080 -1.605 1.664", "H -1.707 -1.141 1.581", "H 0.368 0.984 3.771", "H -2.241 1.630 -1.119", "H -1.141 3.921 -0.909", "H -1.931 2.703 1.189", "H -2.602 -0.908 -1.868", "H -1.653 -1.049 -0.650", "H -0.375 -0.637 -2.246", "H 1.193 -0.798 -2.228", "H 0.568 0.760 -1.227", "H 2.261 -1.471 -0.557", "H 3.315 -1.517 -1.695"], "intermediate 1": ["O 1.842 -0.858 1.090", "Ge 0.346 -0.077 1.732", "O -1.247 -0.506 1.004", "O 0.466 1.316 2.860", "S 0.678 1.625 -0.030", "Ge -1.417 2.572 -0.234", "Cl 0.122 -1.630 3.454", "O -1.821 -1.363 -1.572", "O 0.471 -0.191 -2.544", "O 2.414 -1.816 -1.459", "H 2.111 -1.591 1.670", "H -1.711 -1.149 1.567", "H 0.363 1.018 3.780", "H -2.234 1.621 -1.107", "H -1.152 3.925 -0.903", "H -1.930 2.704 1.200", "H -2.620 -0.890 -1.853", "H -1.646 -1.040 -0.658", "H -0.371 -0.652 -2.314", "H 1.184 -0.823 -2.286", "H 0.583 0.819 -1.173", "H 2.249 -1.472 -0.552", "H 3.320 -1.542 -1.670"], "saddle 2": ["O -0.063 -1.508 -1.587", "Ge -1.431 -0.706 -0.754", "O -2.534 0.306 -1.722", "O -1.157 -0.270 0.957", "S 0.208 1.485 -1.448", "Ge -0.672 3.311 -0.395", "Cl -2.725 -2.467 -0.341", "O 0.393 -2.105 2.408", "O 2.119 -1.833 0.238", "O 2.699 0.815 0.649", "H -0.293 -2.421 -1.834", "H -3.412 -0.106 -1.793", "H 1.586 -2.032 1.042", "H -1.910 3.657 -1.226", "H -1.024 2.903 1.042", "H 0.400 4.406 -0.440", "H -0.709 0.584 1.076", "H -0.075 -2.952 2.456", "H -0.237 -1.493 1.968", "H 1.443 -1.745 -0.466", "H 2.573 -0.158 0.508", "H 1.261 1.311 -0.594", "H 3.560 1.018 0.256"], "the products' complex": ["O -3.440 -1.251 -0.040", "Ge -2.289 -0.301 0.909", "O -1.583 0.958 -0.107", "O -1.175 -1.494 1.554", "S 0.093 -0.157 -2.882", "Ge 0.812 -1.919 -1.645", "Cl -3.344 0.676 2.555", "O 0.746 1.910 0.838", "O 2.312 1.809 -1.375", "O 1.044 -0.293 2.444", "H -4.150 -0.714 -0.429", "H -0.749 1.351 0.276", "H -0.334 -1.078 1.904", "H 1.480 -1.383 -0.372", "H 1.820 -2.628 -2.560", "H -0.391 -2.814 -1.323", "H 1.369 1.931 0.064", "H 0.763 2.798 1.226", "H 1.834 -0.773 2.152", "H 1.764 1.225 -1.943", "H 3.128 1.306 -1.225", "H 1.027 0.530 1.896", "H -0.737 0.310 -1.916"], "saddle 3": ["O 1.695 -1.078 1.298", "Ge 0.279 -0.104 1.783", "O -1.356 -0.454 1.078", "O 0.512 1.270 2.926", "S 0.650 1.581 0.018", "Ge -1.404 2.577 -0.157", "Cl -0.154 -1.567 3.583", "O -1.726 -1.494 -1.442", "O 0.416 -0.149 -2.320", "O 2.607 -1.421 -1.319", "H 1.955 -1.053 0.349", "H -1.846 -1.043 1.677", "H 0.381 0.961 3.838", "H -2.270 1.675 -1.040", "H -1.124 3.935 -0.815", "H -1.934 2.722 1.271", "H -2.559 -1.143 -1.792", "H -1.650 -1.120 -0.531", "H -0.388 -0.702 -2.106", "H 1.196 -0.727 -2.141", "H 0.505 0.716 -1.199", "H 3.456 -1.005 -1.542", "H 2.759 -2.375 -1.418"]}, "run_times": ["search by a learned potential (OrbMol-v2) plus a model of solvation, 3 runs (11 to 23 atoms): 49 to 1,097 s each on 16 vCPUs (AMD EPYC).", "convergence of saddles, with the descents to their ends, by B3LYP-D4 in C-PCM water, in PySCF, 6 runs (23 atoms): 565 to 1,080 s each on 8 vCPUs (AMD EPYC, Intel Xeon).", "relaxation of the lowest candidates by B3LYP-D4 in C-PCM water, in PySCF, 3 runs (23 atoms): 533 to 585 s each on 8 vCPUs (AMD EPYC, Intel Xeon).", "vibrations by B3LYP-D4 in C-PCM water, in PySCF, 7 runs (12 to 23 atoms): 142 to 1,342 s each on 16 vCPUs (AMD EPYC, Intel Xeon).", "def2-TZVPD single points in PySCF, in four functionals in SMD water, and in ωB97M-V also in C-PCM and a vacuum, 13 runs (2 to 23 atoms): 9 to 1,751 s each on 4 vCPUs (AMD EPYC, Intel Xeon).", "relaxation of the lowest candidates by B3LYP-D4 in C-PCM water, in PySCF, 5 runs (2 to 12 atoms): 16 to 324 s each on 4 vCPUs (AMD EPYC).", "vibrations by B3LYP-D4 in C-PCM water, in PySCF, 4 runs (2 to 11 atoms): 7 to 170 s each on 4 vCPUs (AMD EPYC).", "search by a learned potential (OrbMol-v2) plus a model of solvation, 3 runs (2 to 8 atoms): 9 to 186 s each on 4 vCPUs (AMD EPYC)."]}